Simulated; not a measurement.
{"molecule": "ZrCl(NH2)3", "what": "How triamidochlorozirconium ionises, takes up an electron and breaks into ions, in the gas", "formula": "H6ClN3Zr", "ligands": {"NH2": "amido"}, "about": "Each species is calculated as one molecule in vacuum, in its lowest form found. Molecules are chosen to fill series, and some have never been made.", "series": ["The ions of MCl(NH2)3, in the gas", "The ions of Zr(NH2)3X, in the gas", "The ions of ZrClX3, in the gas", "The ions of ZrCl₄₋ₙ(NH2)ₙ, in the gas", "The ions of ZrCl(NH2)ₙ, in the gas", "Ions by the loss of Cl from MCl(NH2)3, in the gas", "Ions by the loss of X from Zr(NH2)3X, in the gas", "Ions by the loss of Cl from ZrClX3, in the gas", "Ions by the loss of Cl from ZrCl₄₋ₙ(NH2)ₙ, in the gas", "Ions by the loss of Cl from ZrCl(NH2)ₙ, in the gas", "Ions by the loss of NH2 from MCl(NH2)3, in the gas", "Ions by the loss of NH2 from Zr(NH2)3X, in the gas", "Ions by the loss of X from ZrClX3, in the gas", "Ions by the loss of NH2 from ZrCl₄₋ₙ(NH2)ₙ, in the gas", "Ions by the loss of NH2 from ZrCl(NH2)ₙ, in the gas"], "method": {"program": "PySCF 2.15.1, with density fitting. Our own code converges most of its orbitals, by direct minimisation, moves the atoms, and does some of its sums in a faster order.", "structures": "Relaxed in ωB97X-D3(BJ) and def2-TZVP (def2-SVP on C and H past 12 atoms), with core potentials beyond Kr, and with diffuse s and p functions for an anion. Differences of its forces gave the harmonic vibrations. Hirshfeld's charges and spins rest on spherical, spin-restricted Hartree–Fock atoms in their ground configurations, with fractional fillings.", "search": "A neutral's shapes, conformers and spins were searched with the learned potential OrbMol-v2, and then with DFT. Each ion was relaxed in its likely spins, first in def2-SVP, from the neutral's structure, from forms that the potential proposed and, with up to 8 atoms, from stretched and bent ones. It's the lowest form that any start reached, even if its bonds changed. Other isomers weren't searched for, and may lie lower.", "energies": "Differences of single points on those structures, with all electrons and scalar relativity (X2C), in x2c-TZVPPall with diffuse s, p and d functions (on H, x2c-TZVPall with a diffuse s). Each electronic state is the lowest found in ωB97X-D3(BJ), and the other methods start from it. Open shells are unrestricted, and so is a singlet where that was found to lower it. The main method is ωB97M-V, whose VV10 term is added after convergence, and B2GP-PLYP is a double hybrid. Each species has the spin that is lowest in ωB97M-V, unless all three other functionals put another lower. PBE0, and r²SCAN more so, tend to spread a hole or an extra electron too widely, which makes such ions too stable. An anion counts only if it holds its electron, in ωB97M-V and at its own structure, since the energy of one that doesn't depends on the basis.", "CCSD(T)": "On BHandHLYP's determinant of the same state, in x2c-QZVPPall with diffuse s to f functions (on H, x2c-TZVPPall with diffuse s and p). The empty orbitals are cut to the natural ones with fillings over about 10⁻⁴, and MP2 adds the rest. The valence is correlated, with the outer core of groups 1 to 12 and the filled d shell of groups 13 and 14. It isn't extrapolated to a complete basis.", "shared_terms": "Every method's value includes the same spin–orbit shift, from two-component X2C with Boettger's screening, in a split-valence basis, with 30% exact and 70% non-collinear Slater exchange, whose spin part is scaled where a transition metal's spin would otherwise change. In tests that scaling itself lowered a state by up to 0.14 eV (2% of an ionisation energy), and which states had it isn't recorded. The shift can also miss much of a degenerate level's lowering, which matters most in small radicals of heavy metals. Adiabatic values and thresholds are for 0 K, with the same unscaled zero-point energies. Vertical ones have none. An affinity is positive where the anion lies below the neutral.", "neutrals_whose_search_was_refined_in_PBE0-D3(BJ)_in_dft": ["ZrCl(NH2)3", "Zr(NH2)3", "ZrCl(NH2)2", "NH2"]}, "checks_against_measurements": ["On 24 measured vertical ionisation energies of transition metals' compounds (d⁰ and d¹⁰ halides and oxides, metallocenes and two carbonyls), ωB97M-V is off by a mean of 0.22 eV (2.3%), which passes the limit of 5% that was set beforehand, as do its trends. It had no case like this one, so this counts as unchecked.", "On 23 measured adiabatic ionisation energies of transition metals' compounds (small oxides, carbonyls, Cp compounds and three monofluorides), ωB97M-V is off by a mean of 0.22 eV (2.9%), which passes the limit of 5% that was set beforehand, as do its trends. It had no case like this one, so this counts as unchecked.", "On 36 measured adiabatic electron affinities of transition metals' compounds (mostly oxides and carbonyls, with only two halides), ωB97M-V is off by a mean of 0.20 eV (9.8%), which passes the limit of 12% that was set beforehand, as do its trends. It had no case like this one, so this counts as unchecked.", "On 14 measured vertical detachment energies (two thirds of them of metal halides' closed-shell anions), ωB97M-V is off by a mean of 0.13 eV (2.7%), but that is too few to judge. It gave no value for 1 more. Its mean signed error is -2.0%, and its largest is 0.22 eV. Its differences between related molecules are 17% off, and 5 of the 5 that are clearly not zero have the right sign. The other methods' mean errors are PBE0-D3(BJ) 11.1% on 14, r²SCAN-D4 15.0% on 14, B2GP-PLYP-D3(BJ) 5.4% on 14, CCSD(T) 1.2% on 14.", "On 16 measured thresholds of dissociative ionisation (of halomethanes, three hydrides and three carbonyls), ωB97M-V is off by a mean of 0.25 eV (2.1%), which passes the limit of 3% that was set beforehand, as do its trends. It had no case like this one, so this counts as unchecked.", "Vertical affinities and the other thresholds have no check of their own."], "check_of_the_search": "120 of these molecules, of up to 25 atoms, were drawn at random and calculated again from other starts, with twice the search. Of 63 main-group ones, 59 kept their ionisation energies and adiabatic affinity within 0.05 eV (about 0.5% of an ionisation energy), and in 1 a value changed by over 0.2 eV or only one search found the ion. Of 57 with a transition metal, 54 kept their ionisation energies and adiabatic affinity within 0.05 eV (about 0.5% of an ionisation energy), and in none a value changed by over 0.2 eV or only one search found the ion.", "check_in_a_second_code": "Psi4 1.11 repeated ωB97M-V's single points for 56 small molecules drawn at random, from its own first guess and with no search for the electronic state. Of 99 adiabatic ionisation energies and affinities, 88 agree within 0.02 eV (about 0.2% of an ionisation energy, or 1% of an affinity), and 9 differ by over 0.1 eV. In 8 of those Psi4's total energies are the higher, as they would be if it stopped in a higher state. The median difference is 0.3 meV. ", "ionisation": {"vertical_ionisation_energy": {"eV": {"ωB97M-V": 9.64, "PBE0-D3(BJ)": 9.14, "r²SCAN-D4": 8.85, "B2GP-PLYP-D3(BJ)": 9.59, "CCSD(T)": 9.67}, "agreement": "They agree on its sign, and span 0.82 eV (9% of ωB97M-V's).", "of_which_eV": {"spin–orbit": 0.0}}, "adiabatic_ionisation_energy": {"eV": {"ωB97M-V": 8.68, "PBE0-D3(BJ)": 8.47, "r²SCAN-D4": 8.35, "B2GP-PLYP-D3(BJ)": 8.62, "CCSD(T)": 8.7}, "agreement": "They agree on its sign, and span 0.35 eV (4% of ωB97M-V's).", "of_which_eV": {"zero-point": -0.01, "spin–orbit": 0.0}}, "the_ion's_relaxation_from_the_neutral's_structure_in_ωB97M-V_eV": -0.95, "the_orbital_that_is_emptied_in_ωB97M-V": {"percent_on": {"N 2p": 89, "Zr 4d": 6}, "rms_radius_Å": 1.8, "without_that_electron_it_is_a": "doublet"}}, "attachment": {"adiabatic_electron_affinity": {"eV": {"ωB97M-V": -0.09, "PBE0-D3(BJ)": -0.16, "r²SCAN-D4": -0.11, "B2GP-PLYP-D3(BJ)": -0.15, "CCSD(T)": -0.06}, "agreement": "They agree on its sign, and span 0.10 eV (111% of ωB97M-V's).", "of_which_eV": {"zero-point": 0.07, "spin–orbit": 0.0}}, "anion's_vertical_detachment_energy": {"eV": {"ωB97M-V": 0.93, "PBE0-D3(BJ)": 0.93, "r²SCAN-D4": 0.91, "B2GP-PLYP-D3(BJ)": 0.88, "CCSD(T)": 0.95}, "agreement": "They agree on its sign, and span 0.07 eV (8% of ωB97M-V's).", "of_which_eV": {"spin–orbit": 0.0}}, "the_extra_electron's_orbital_in_the_relaxed_anion_in_ωB97M-V": {"percent_on": {"Zr 4d": 60, "Zr 5s": 26, "N 2p": 5, "beyond the free atoms' filled and partly filled shells": 6}, "rms_radius_Å": 1.9, "without_that_electron_it_is_a": "singlet"}, "notes": ["At the neutral's structure, ZrCl(NH2)3⁻ isn't bound in these calculations, so no vertical affinity is given.", "In ωB97M-V the anion lies above the neutral and a free electron, so it's at best metastable.", "With its dipole of 2.8 D in ωB97M-V, the neutral may hold an electron very weakly at its own structure, farther out than these bases reach."]}, "breaking": {"a_threshold_is": "The least energy that an electron has to bring, for two parts at rest in their lowest forms. An ion can appear later than that, since no barrier or rate of breaking is calculated, and attachment happens only at the molecule's resonances, which aren't calculated either. A negative threshold means that the step gives out energy. To break a bond into neutrals or an ion pair, an electron usually has to excite the molecule first, which can take several eV more than the energy given. Only the breaks that are listed were calculated, and another, such as one within a ligand or the loss of H2 or HX, may need less.", "breaks": [{"parts": [{"species": "Zr(NH2)3", "name": "triamidozirconium", "spins": {"Zr(NH2)3": "doublet", "Zr(NH2)3⁺": "singlet", "Zr(NH2)3⁻": "singlet"}, "in_ωB97M-V_eV": {"adiabatic ionisation energy": 5.72, "adiabatic electron affinity": 0.08}}, {"species": "Cl", "name": "chlorine atom", "spins": {"Cl": "doublet", "Cl⁺": "triplet", "Cl⁻": "singlet"}, "in_ωB97M-V_eV": {"adiabatic ionisation energy": 12.99, "adiabatic electron affinity": 3.59}}], "thresholds": [{"bond dissociation energy at 0 K": "ZrCl(NH2)3 → Zr(NH2)3 + Cl", "eV": {"ωB97M-V": 5.25, "PBE0-D3(BJ)": 5.16, "r²SCAN-D4": 5.21, "B2GP-PLYP-D3(BJ)": 5.27, "CCSD(T)": 5.21}, "agreement": "They agree on its sign, and span 0.11 eV (2% of ωB97M-V's).", "of_which_eV": {"zero-point": -0.08, "spin–orbit": -0.04}}, {"dissociative ionisation": "e⁻ + ZrCl(NH2)3 → Zr(NH2)3⁺ + Cl + 2 e⁻", "eV": {"ωB97M-V": 10.98, "PBE0-D3(BJ)": 10.89, "r²SCAN-D4": 10.95, "B2GP-PLYP-D3(BJ)": 11.01, "CCSD(T)": 11.03}, "agreement": "They agree on its sign, and span 0.14 eV (1% of ωB97M-V's).", "of_which_eV": {"zero-point": 0.0, "spin–orbit": -0.04}, "dissociation_energy_of_ZrCl(NH2)3⁺_into_these_in_ωB97M-V_eV": 2.3}, {"dissociative ionisation": "e⁻ + ZrCl(NH2)3 → Zr(NH2)3 + Cl⁺ + 2 e⁻", "eV": {"ωB97M-V": 18.24, "PBE0-D3(BJ)": 18.14, "r²SCAN-D4": 18.23, "B2GP-PLYP-D3(BJ)": 18.16, "CCSD(T)": 18.12}, "agreement": "They agree on its sign, and span 0.12 eV (1% of ωB97M-V's).", "of_which_eV": {"zero-point": -0.08, "spin–orbit": -0.01}, "dissociation_energy_of_ZrCl(NH2)3⁺_into_these_in_ωB97M-V_eV": 9.56}, {"dissociative attachment": "e⁻ + ZrCl(NH2)3 → Zr(NH2)3⁻ + Cl", "eV": {"ωB97M-V": 5.17, "PBE0-D3(BJ)": 5.14, "r²SCAN-D4": 5.22, "B2GP-PLYP-D3(BJ)": 5.07, "CCSD(T)": 4.91}, "agreement": "They agree on its sign, and span 0.31 eV (6% of ωB97M-V's).", "of_which_eV": {"zero-point": -0.15, "spin–orbit": -0.04}, "dissociation_energy_of_ZrCl(NH2)3⁻_into_these_in_ωB97M-V_eV": 5.08}, {"dissociative attachment": "e⁻ + ZrCl(NH2)3 → Zr(NH2)3 + Cl⁻", "eV": {"ωB97M-V": 1.67, "PBE0-D3(BJ)": 1.65, "r²SCAN-D4": 1.64, "B2GP-PLYP-D3(BJ)": 1.76, "CCSD(T)": 1.69}, "agreement": "They agree on its sign, and span 0.12 eV (7% of ωB97M-V's).", "of_which_eV": {"zero-point": -0.08, "spin–orbit": 0.0}, "dissociation_energy_of_ZrCl(NH2)3⁻_into_these_in_ωB97M-V_eV": 1.57}, {"ion pair": "e⁻ + ZrCl(NH2)3 → Zr(NH2)3⁺ + Cl⁻ + e⁻", "eV": {"ωB97M-V": 7.39, "PBE0-D3(BJ)": 7.37, "r²SCAN-D4": 7.38, "B2GP-PLYP-D3(BJ)": 7.5, "CCSD(T)": 7.51}, "agreement": "They agree on its sign, and span 0.14 eV (2% of ωB97M-V's).", "of_which_eV": {"zero-point": 0.0, "spin–orbit": 0.0}}]}, {"parts": [{"species": "ZrCl(NH2)2", "name": "diamidochlorozirconium", "spins": {"ZrCl(NH2)2": "doublet", "ZrCl(NH2)2⁺": "singlet", "ZrCl(NH2)2⁻": "singlet"}, "in_ωB97M-V_eV": {"adiabatic ionisation energy": 6.42, "adiabatic electron affinity": 0.47}}, {"species": "NH2", "name": "amino radical", "spins": {"NH2": "doublet", "NH2⁺": "triplet", "NH2⁻": "singlet"}, "in_ωB97M-V_eV": {"adiabatic ionisation energy": 11.11, "adiabatic electron affinity": 0.67}}], "thresholds": [{"bond dissociation energy at 0 K": "ZrCl(NH2)3 → ZrCl(NH2)2 + NH2", "eV": {"ωB97M-V": 4.26, "PBE0-D3(BJ)": 4.13, "r²SCAN-D4": 4.06, "B2GP-PLYP-D3(BJ)": 4.27, "CCSD(T)": 4.27}, "agreement": "They agree on its sign, and span 0.21 eV (5% of ωB97M-V's).", "of_which_eV": {"zero-point": -0.18, "spin–orbit": 0.0}}, {"dissociative ionisation": "e⁻ + ZrCl(NH2)3 → ZrCl(NH2)2⁺ + NH2 + 2 e⁻", "eV": {"ωB97M-V": 10.69, "PBE0-D3(BJ)": 10.54, "r²SCAN-D4": 10.47, "B2GP-PLYP-D3(BJ)": 10.69, "CCSD(T)": 10.75}, "agreement": "They agree on its sign, and span 0.28 eV (3% of ωB97M-V's).", "of_which_eV": {"zero-point": -0.13, "spin–orbit": 0.0}, "dissociation_energy_of_ZrCl(NH2)3⁺_into_these_in_ωB97M-V_eV": 2.01}, {"dissociative ionisation": "e⁻ + ZrCl(NH2)3 → ZrCl(NH2)2 + NH2⁺ + 2 e⁻", "eV": {"ωB97M-V": 15.37, "PBE0-D3(BJ)": 15.22, "r²SCAN-D4": 15.14, "B2GP-PLYP-D3(BJ)": 15.36, "CCSD(T)": 15.4}, "agreement": "They agree on its sign, and span 0.26 eV (2% of ωB97M-V's).", "of_which_eV": {"zero-point": -0.24, "spin–orbit": 0.0}, "dissociation_energy_of_ZrCl(NH2)3⁺_into_these_in_ωB97M-V_eV": 6.69}, {"dissociative attachment": "e⁻ + ZrCl(NH2)3 → ZrCl(NH2)2⁻ + NH2", "eV": {"ωB97M-V": 3.79, "PBE0-D3(BJ)": 3.78, "r²SCAN-D4": 3.76, "B2GP-PLYP-D3(BJ)": 3.75, "CCSD(T)": 3.63}, "agreement": "They agree on its sign, and span 0.16 eV (4% of ωB97M-V's).", "of_which_eV": {"zero-point": -0.24, "spin–orbit": 0.0}, "dissociation_energy_of_ZrCl(NH2)3⁻_into_these_in_ωB97M-V_eV": 3.7}, {"dissociative attachment": "e⁻ + ZrCl(NH2)3 → ZrCl(NH2)2 + NH2⁻", "eV": {"ωB97M-V": 3.59, "PBE0-D3(BJ)": 3.59, "r²SCAN-D4": 3.53, "B2GP-PLYP-D3(BJ)": 3.63, "CCSD(T)": 3.55}, "agreement": "They agree on its sign, and span 0.10 eV (3% of ωB97M-V's).", "of_which_eV": {"zero-point": -0.19, "spin–orbit": 0.0}, "dissociation_energy_of_ZrCl(NH2)3⁻_into_these_in_ωB97M-V_eV": 3.5}, {"ion pair": "e⁻ + ZrCl(NH2)3 → ZrCl(NH2)2⁺ + NH2⁻ + e⁻", "eV": {"ωB97M-V": 10.02, "PBE0-D3(BJ)": 10.0, "r²SCAN-D4": 9.94, "B2GP-PLYP-D3(BJ)": 10.04, "CCSD(T)": 10.03}, "agreement": "They agree on its sign, and span 0.10 eV (1% of ωB97M-V's).", "of_which_eV": {"zero-point": -0.14, "spin–orbit": 0.0}}]}], "notes": ["In ωB97M-V the lowest dissociative ionisation here is e⁻ + ZrCl(NH2)3 → ZrCl(NH2)2⁺ + NH2 + 2 e⁻, at 10.69 eV. It's the lowest in the other methods too.", "In ωB97M-V the lowest dissociative attachment here is e⁻ + ZrCl(NH2)3 → Zr(NH2)3 + Cl⁻, at 1.67 eV. It's the lowest in the other methods too."]}, "structures": [{"species": "ZrCl(NH2)3", "spin": "singlet", "in_ωB97X-D3(BJ)": {"parts": [{"part": "Zr", "count": 1, "Hirshfeld_charge_e": 0.73}, {"part": "Cl", "count": 1, "distances_Å": {"Zr–Cl": 2.388}, "Hirshfeld_charge_e": -0.26}, {"part": "NH2", "count": 3, "distances_Å": {"Zr–N": 2.029}, "Hirshfeld_charge_e": -0.16}], "angles_degrees": {"Cl–Zr–N": [111, 112], "N–Zr–N": [107]}, "zero_point_energy_eV": 2.054, "atoms_Å": "Zr 0.000 0.000 0.000; Cl -1.641 1.691 0.387; N 0.456 -0.992 1.710; H 1.382 -1.145 2.086; H -0.229 -1.332 2.375; N -0.639 -1.380 -1.344; H -0.645 -2.382 -1.216; H -1.091 -1.158 -2.223; N 1.727 0.786 -0.721; H 2.169 1.624 -0.364; H 2.232 0.469 -1.536"}}, {"species": "ZrCl(NH2)3⁺", "spin": "doublet", "⟨S²⟩_in_ωB97M-V": 0.76, "starts_relaxed": {"by the learned potential": 32, "by DFT": 2}, "in_ωB97X-D3(BJ)": {"parts": [{"part": "Zr", "count": 1, "Hirshfeld_charge_e": 0.86, "Hirshfeld_spin": -0.01}, {"part": "Cl", "count": 1, "distances_Å": {"Zr–Cl": 2.316}, "Hirshfeld_charge_e": -0.14, "Hirshfeld_spin": 0.0}, {"part": "NH2", "count": 1, "distances_Å": {"Zr–N": 1.985}, "Hirshfeld_charge_e": -0.04, "Hirshfeld_spin": 0.02}, {"part": "NH2", "count": 1, "distances_Å": {"Zr–N": 1.994}, "Hirshfeld_charge_e": -0.02, "Hirshfeld_spin": 0.1}, {"part": "NH2", "count": 1, "distances_Å": {"Zr–N": 2.263}, "Hirshfeld_charge_e": 0.34, "Hirshfeld_spin": 0.89}], "angles_degrees": {"Cl–Zr–N": [102, 118, 119], "N–Zr–N": [95, 103, 114]}, "zero_point_energy_eV": 2.048, "atoms_Å": "Zr 0.000 0.000 0.000; Cl -1.545 1.725 -0.020; N 0.544 -0.775 1.745; H 0.360 -0.365 2.656; H 0.970 -1.685 1.890; N -0.076 -1.325 -1.489; H -0.593 -1.210 -2.356; H 0.329 -2.257 -1.486; N 1.881 1.029 -0.723; H 1.905 1.870 -1.306; H 2.841 0.715 -0.565"}}, {"species": "ZrCl(NH2)3⁻", "spin": "doublet", "⟨S²⟩_in_ωB97M-V": 0.75, "starts_relaxed": {"by the learned potential": 32, "by DFT": 3}, "in_ωB97X-D3(BJ)": {"parts": [{"part": "Zr", "count": 1, "Hirshfeld_charge_e": 0.34, "Hirshfeld_spin": 0.87}, {"part": "Cl", "count": 1, "distances_Å": {"Zr–Cl": 2.538}, "Hirshfeld_charge_e": -0.43, "Hirshfeld_spin": 0.04}, {"part": "NH2", "count": 2, "distances_Å": {"Zr–N": 2.116}, "Hirshfeld_charge_e": -0.31, "Hirshfeld_spin": 0.03}, {"part": "NH2", "count": 1, "distances_Å": {"Zr–N": 2.103}, "Hirshfeld_charge_e": -0.3, "Hirshfeld_spin": 0.03}], "angles_degrees": {"Cl–Zr–N": [92, 159], "N–Zr–N": [95, 140]}, "zero_point_energy_eV": 1.981, "atoms_Å": "Zr 0.000 0.000 0.000; Cl -0.814 2.200 0.969; N -0.342 -1.019 1.823; H -0.751 -0.526 2.607; H 0.096 -1.863 2.165; N 0.008 -1.738 -1.184; H -0.500 -2.585 -0.967; H 0.294 -1.773 -2.153; N 1.566 0.955 -1.055; H 2.447 0.568 -1.364; H 1.646 1.964 -1.035"}}], "run_times": ["ωB97X-D3(BJ) relaxations of a neutral species, with its vibrations, and its single points in four functionals and with spin–orbit coupling, and its ions at that structure, its Hartree–Fock orbitals and its dipole in small fields, in PySCF (11 atoms): 856 s on 8 vCPUs (AMD EPYC).", "CCSD(T) in a quadruple-zeta basis, in PySCF, 16 runs (8 to 11 atoms): 94 to 4,173 s each on 16 vCPUs (AMD EPYC, Intel Xeon).", "search over the ions' shapes, conformers and spins, with the learned potential OrbMol-v2, 4 runs (3 to 11 atoms): 16 to 65 s each on 4 vCPUs (AMD EPYC).", "ωB97X-D3(BJ) relaxations of a cation, with its vibrations, and its single points in four functionals and with spin–orbit coupling, in PySCF (11 atoms): 780 s on 8 vCPUs (Intel Xeon).", "ωB97X-D3(BJ) relaxations of an anion, with its vibrations, and its single points in four functionals and with spin–orbit coupling, in PySCF (11 atoms): 1,589 s on 8 vCPUs (Intel Xeon).", "ωB97X-D3(BJ) relaxations of a neutral species, with its vibrations, and its single points in four functionals and with spin–orbit coupling, and its ions at that structure, its Hartree–Fock orbitals and its dipole in small fields, in PySCF, 4 runs (1 to 10 atoms): 20 to 859 s each on 4 vCPUs (AMD EPYC).", "ωB97X-D3(BJ) relaxations of a cation, with its vibrations, and its single points in four functionals and with spin–orbit coupling, in PySCF, 4 runs (1 to 10 atoms): 14 to 504 s each on 4 vCPUs (AMD EPYC).", "ωB97X-D3(BJ) relaxations of an anion, with its vibrations, and its single points in four functionals and with spin–orbit coupling, in PySCF, 4 runs (1 to 10 atoms): 13 to 1,340 s each on 4 vCPUs (AMD EPYC).", "CCSD(T) in a quadruple-zeta basis, in PySCF, 6 runs (1 to 3 atoms): 6 to 10 s each on 4 vCPUs (AMD EPYC)."]}